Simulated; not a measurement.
{"formula": "Tl3ScU2Se6", "space_group": "C2/m", "property": "band gap", "method": {"name": "HSE06, without phonons or spin–orbit coupling", "program": "dft", "known_error": "We have no test on such magnets, and in our tests on four magnetic dioxides of actinides HSE06 missed the measured gap by 0.3 eV on average."}, "notes": ["Whether the gap is direct is judged in the zone of the magnetic cell, which is twice as large as the crystal's primitive cell and folds its bands.", "Spin–orbit coupling, which is left out, splits a partly filled f shell, and may change this gap markedly.", "The remaining notes are on the crystal's structure and ground state.", "A partly filled 5f shell has several states in r²SCAN, and a calculation can end in one that is up to 0.1 eV per atom above the lowest, with another gap and another ranking of the magnetic orders.", "The ground state's moments on uranium are the spins alone, without the orbital moments that spin–orbit coupling brings. The real moments on uranium, and their order, may be quite different, or they may vanish.", "r²SCAN puts the filled 5f levels of uranium too high and the empty ones too low, so the real gap may be much wider than r²SCAN's.", "r²SCAN+rVV10 can choose the wrong magnetic order, or give one to a crystal that really has none."], "caution": "The crystal's structure or ground state is in some doubt; see the notes after the results.", "values": {"band_gap_eV": 1.33, "gap_type": "indirect", "least_direct_gap_eV": 1.37, "band_gap_with_spin_orbit_eV": null}, "structure": {"cell": {"a": 7.18, "b": 12.404, "c": 8.065, "beta": 107.21}, "sites": [["Tl", "2a", 0, 0, 0], ["Tl", "4g", 0, 0.3286, 0], ["Sc", "2d", 0, 0.5, 0.5], ["U", "4h", 0, 0.1656, 0.5], ["Se", "4i", 0.2548, 0, 0.7099], ["Se", "8j", 0.2253, 0.3424, 0.704]], "relaxed_in": "r²SCAN+rVV10", "starting_structure": "a calculated one from the Alexandria database"}, "ground_state": {"method": "r²SCAN+rVV10", "program": "dft", "energy_above_hull_meV_per_atom": 20, "band_gap_eV": 0.57, "band_gap_with_spin_orbit_eV": 0.46, "magnetic_order": "antiferromagnetic"}, "notes_on_the_results": {"notes": ["HSE06 with spin–orbit coupling isn't set up here for magnets. The change that the coupling makes in r²SCAN+rVV10 would leave a gap of 1.22 eV, but what it does to this partly filled shell there needn't hold in HSE06.", "The remaining notes are on the crystal's structure and ground state.", "The ground state's band edges weren't searched for again with spin–orbit coupling, so its gap with that may be too wide."]}, "run_times": {"this_property": ["HSE06 single point with band energies, with its SCF unconverged (24 atoms, 12 k-points, bands at 7 k-points, spin-polarised): 3.1 min on 32 vCPUs (Intel Xeon).", "HSE06 single point with band energies, 2 runs (24 atoms, 12 k-points, bands at 7 k-points, spin-polarised): 32 to 80 min each on 32 vCPUs.", "PBEsol+U single point, with its SCF unconverged (24 atoms, 4 k-points, spin-polarised): 21 min on 4 vCPUs (Intel Xeon).", "PBEsol+U single point, 2 runs (24 atoms, 4 k-points, spin-polarised): 22 s to 13 min each on 4 vCPUs (Intel Xeon).", "PBEsol+U search for the lowest filling of the orbitals (24 atoms, 4 k-points, spin-polarised, light settings): 7.2 min on 4 vCPUs (Intel Xeon).", "Together these used 64 vCPU-hours."]}}